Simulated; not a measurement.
{"formula": "InHfF5", "space_group": "P2_1/c", "property": "spin–orbit splittings at the band edges", "method": {"name": "r²SCAN with spin–orbit coupling", "program": "dft", "known_error": "In our tests on 11 semiconductors with no atom heavier than tellurium, r²SCAN's split-off energies were typically 5% under the measured ones (in Carrier and Wei, arXiv:cond-mat/0403409), while its gaps are usually too narrow, and its spin splittings have had only one test against measurement (Sakano et al., arXiv:1205.3005)."}, "notes": ["The bands, and so the gap, were made self-consistent with spin–orbit coupling, with no atom moved.", "The crystal has an inversion, which with time reversal keeps every level twofold, so no band's spins are split.", "Coordinates of k are in the reciprocal axes of the conventional cell.", "The remaining notes are on the crystal's structure and ground state.", "The gap of a halide in r²SCAN is typically 25 to 35% too narrow, by our tests."], "values": {"r²SCAN_gap_without_the_coupling_eV": 3.52, "r²SCAN_gap_with_the_coupling_eV": 3.5, "valence_top_at": "near k = (0.48, 0.25, 0)", "conduction_bottom_at": "near k = (0.08, 0, −0.21)", "valence_spin_splitting_meV": 0, "valence_spin_splitting_coefficient_α_eV_Å": 0, "conduction_spin_splitting_meV": 0, "conduction_spin_splitting_coefficient_α_eV_Å": 0}, "structure": {"cell": {"a": 7.434, "b": 7.894, "c": 7.834, "beta": 114.32}, "sites": [["In", "4e", 0.0187, 0.0992, 0.2963], ["Hf", "4e", 0.4856, 0.6635, 0.6608], ["F", "4e", 0.1942, 0.7077, 0.5872], ["F", "4e", 0.2308, 0.2218, 0.6763], ["F", "4e", 0.3271, 0.0128, 0.9391], ["F", "4e", 0.4705, 0.7124, 0.9249], ["F", "4e", 0.4801, 0.5626, 0.2023]], "relaxed_in": "r²SCAN", "starting_structure": "a guess, made by putting other elements into another crystal's structure, and relaxing or resizing it with learned potentials"}, "ground_state": {"method": "r²SCAN", "program": "dft", "energy_above_hull_meV_per_atom": 7, "magnetic_order": "none"}, "notes_on_the_results": {"notes": ["Without the coupling, neither edge is a threefold level that lies clear of the other bands, so no split-off energy is given."]}, "run_times": {"this_property": ["r²SCAN+SOC single point with band energies (28 atoms, 3×3×3 k-mesh, with a search for the band edges over many further k-points): 26 s on 16 vCPUs (AMD EPYC)."]}}